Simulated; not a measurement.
{"formula": "Ca3CdON2", "space_group": "P4/mmm", "property": "effective masses", "method": {"name": "r²SCAN without spin–orbit coupling or phonons, as the bare bands' conductivity masses, averaged over each edge's carriers at 300 K", "program": "The DFT code and BoltzTraP2 26.3.1"}, "notes": ["A carrier's mass is the harmonic mean over directions.", "The distance to the next band is the least at one k-point, among the states within 0.1 eV of the edge."], "caution": "Some of these results are doubtful; see the notes after them.", "structure": {"cell": {"a": 3.526, "c": 9.059}, "sites": [["Ca", "1a", 0, 0, 0], ["Ca", "2h", 0.5, 0.5, 0.252], ["Cd", "1b", 0, 0, 0.5], ["O", "1c", 0.5, 0.5, 0], ["N", "2g", 0, 0, 0.2727]], "relaxed_in": "r²SCAN", "starting_structure": "a calculated one, made by putting other elements into a structure from the Materials Project or the Crystallography Open Database and relaxing it with the learned potential PET-OMat"}, "values": {"electron_mass_mₑ": 0.79, "electron_masses_by_direction_mₑ": {"in the ab plane": 0.56, "along c": 4.5}, "electron_density_of_states_mass_mₑ": 1.7, "effective_density_of_conduction_states_at_300_K_per_cm3": 5.8e+19, "conduction_bottom_at": "R", "distance_to_the_next_conduction_band_eV": 2.87, "hole_mass_mₑ": 0.91, "hole_masses_by_direction_mₑ": {"in the ab plane": 0.68, "along c": 2.9}, "hole_density_of_states_mass_mₑ": 1.6, "effective_density_of_valence_states_at_300_K_per_cm3": 5.2e+19, "valence_top_at": "Z", "distance_to_the_next_valence_band_eV": 0.0}, "ground_state": {"method": "r²SCAN", "program": "dft", "energy_above_hull_meV_per_atom": 15, "magnetic_order": "none"}, "notes_on_the_results": {"notes": ["Two bands meet at the valence top, to within 5 meV.", "The gap of these bands, 0.12 eV, is well under HSE06's with spin–orbit coupling, 0.65, so their edges may be other states than the real ones, or have other shapes.", "The remaining notes are on the crystal's structure and ground state.", "In r²SCAN, a gap as narrow as this crystal's is often half the real one, or less."], "on_the_method": {"known_error": "These bands' gap is far from HSE06's, which our tests don't cover, and a light band's mass can then be off by a factor of two or more."}}, "run_times": {"this_property": ["r²SCAN single point with band energies, 4 runs (7 atoms, 196 k-points): from 12 s (bands at 147 k-points) to 14 s (bands at 246 k-points) on 4 vCPUs (Intel Xeon), summing to 51 s.", "r²SCAN single point with band energies, 2 runs (7 atoms, 196 k-points, bands at 320 k-points): 5 to 10 s each on 16 vCPUs.", "BoltzTraP2, band interpolation and Boltzmann transport (7 atoms, 5 bands, 477 irreducible k-points): 17 s on 4 vCPUs (Intel Xeon).", "Together these used 8.5 vCPU-minutes."]}}